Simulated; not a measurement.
{"series": "A molecule breaks one of a surface atom's bonds (the etchant: HF; the proton's relay: none; the surface: Si₀.₅Ge₀.₅(100)-(2×1), with one H on each dimer atom; the site: 3; the atom's end groups at first: F; the kind of bond: one to the solid; the earlier steps' gas: HF)", "what_changes": "the number of earlier steps on that atom, and where an atom has unlike bonds the one that breaks", "about": "These values are gathered from the members' own records, and the series may have further members that aren't given here. A pair of members is compared in the methods that have both. The methods disagree on it if two put it in opposite orders, each by more than any stated margin, and it's otherwise too close to tell if one is within that margin. Signs are counted likewise. A percentage is null where the mean size is within the margin. Agreement between methods doesn't show that they're right.", "quantities": [{"quantity": "the barrier from the lowest earlier minimum on the surface to the saddle, in eV", "methods_and_checks": [{"for": ["0, (*Si)₂(*SiH)GeF, bond to *Si (a back bond)", "0, (*Si)₂(*SiH)GeF, bond to *SiH (a dimer bond)"], "about": "Plane-wave PAW DFT on slabs in the DFT code, with no zero-point terms. A learned potential proposed the structures, r²SCAN+rVV10 converged them, and any other method is a single point on those. Where 17 saddles from the same search were set against experiments, mostly for small molecules on silicon and metals, r²SCAN+rVV10's energy from the gas was off by 0.38 eV on average (70% of their mean size), and too low in 16. Against seven measured activation energies of eliminations from silanes, halodisilanes and germanes in the gas, r²SCAN+rVV10 with zero-point terms was off by 0.18 eV on average (8%), and missed our mark on the changes between like reactions (0.28 eV off, or about 100% of their mean size). On those molecules ωB97M-V (7%) and CCSD(T) (5%) met our marks. The highest step of one atom's removal didn't predict the measured activation energies of eight whole etches of Si and SiO₂, and missed our mark. Three of those, all by halogens or their atoms, had a stage for which no path to a stable product was found, and the other five were off by 0.8 eV on average (about 80%). RPBE has no dispersion term, so can put a state that dispersion binds, as it does a large adsorbed molecule, far too high. The methods' agreement is therefore also counted without it."}, {"for": ["1, (*Si)₂GeF₂, bond to *Si (a back bond)", "2, (*Si)GeF₃, bond to *Si (a back bond)"], "about": "Plane-wave PAW DFT on slabs in the DFT code, with no zero-point terms. A learned potential proposed the structures, r²SCAN+rVV10 converged them, and any other method is a single point on those. Where 17 saddles from the same search were set against experiments, mostly for small molecules on silicon and metals, r²SCAN+rVV10's energy from the gas was off by 0.38 eV on average (70% of their mean size), and too low in 16. Against seven measured activation energies of eliminations from silanes, halodisilanes and germanes in the gas, r²SCAN+rVV10 with zero-point terms was off by 0.18 eV on average (8%), and missed our mark on the changes between like reactions (0.28 eV off, or about 100% of their mean size). On those molecules ωB97M-V (7%) and CCSD(T) (5%) met our marks. The highest step of one atom's removal didn't predict the measured activation energies of eight whole etches of Si and SiO₂, and missed our mark. Three of those, all by halogens or their atoms, had a stage for which no path to a stable product was found, and the other five were off by 0.8 eV on average (about 80%). RPBE has no dispersion term, so can put a state that dispersion binds, as it does a large adsorbed molecule, far too high. The methods' agreement is therefore also counted without it. A value “on a cluster” is a hybrid's on the slab, corrected to the named method on a cluster that is cut from it, and so isn't independent of that hybrid's."}], "members": [{"member": "0, (*Si)₂(*SiH)GeF, bond to *Si (a back bond)", "note": "Its own record lists a doubt.", "r²SCAN+rVV10": 1.82, "HSE06-D3(BJ)": 1.98, "rev-vdW-DF2": 1.75, "RPBE": 1.78, "ωB97M-V": 2.07}, {"member": "0, (*Si)₂(*SiH)GeF, bond to *SiH (a dimer bond)", "note": "Its own record lists a doubt.", "r²SCAN+rVV10": 1.64, "HSE06-D3(BJ)": 1.7, "rev-vdW-DF2": 1.53, "RPBE": 1.57, "ωB97M-V": 1.83}, {"member": "1, (*Si)₂GeF₂, bond to *Si (a back bond)", "note": "Its own record lists a doubt.", "r²SCAN+rVV10": 1.89, "CCSD(T) on a cluster": 2.34, "HSE06-D3(BJ)": 2.09, "rev-vdW-DF2": 1.85, "RPBE": 1.9, "ωB97M-V": 2.21}, {"member": "2, (*Si)GeF₃, bond to *Si (a back bond)", "note": "Its own record lists a doubt. Earlier steps left its group in a pit, and the value includes the relief of any strain there. DFT also followed a path whose top lies 0.12 eV lower. It was passed over for a side reaction or for its product, so there may be an easier way.", "r²SCAN+rVV10": 2.0, "CCSD(T) on a cluster": 2.42, "HSE06-D3(BJ)": 2.21, "rev-vdW-DF2": 1.99, "RPBE": 2.06, "ωB97M-V": 2.33}], "agreement": {"margin": 0.03, "all methods but RPBE and CCSD(T) on a cluster": {"on_each_member's_sign": {"agree": 4, "disagree": 0}, "on_each_pair's_order": {"agree": 6, "disagree": 0}}, "all methods": {"on_each_member's_sign": {"agree": 4, "disagree": 0}, "on_each_pair's_order": {"agree": 6, "disagree": 0}}, "HSE06-D3(BJ) against r²SCAN+rVV10": {"on_each_member's_sign": {"agree": 4, "disagree": 0}, "on_each_pair's_order": {"agree": 6, "disagree": 0}, "mean_difference": 0.157, "mean_absolute_difference_as_percent_of_the_mean_size": 8.6, "mean_absolute_difference_in_changes_between_members_as_percent_of_their_mean_size": 42.6}, "rev-vdW-DF2 against r²SCAN+rVV10": {"on_each_member's_sign": {"agree": 4, "disagree": 0}, "on_each_pair's_order": {"agree": 6, "disagree": 0}, "mean_difference": -0.0575, "mean_absolute_difference_as_percent_of_the_mean_size": 3.1, "mean_absolute_difference_in_changes_between_members_as_percent_of_their_mean_size": 28.7}, "ωB97M-V against r²SCAN+rVV10": {"on_each_member's_sign": {"agree": 4, "disagree": 0}, "on_each_pair's_order": {"agree": 6, "disagree": 0}, "mean_difference": 0.273, "mean_absolute_difference_as_percent_of_the_mean_size": 14.8, "mean_absolute_difference_in_changes_between_members_as_percent_of_their_mean_size": 42.6}, "RPBE against r²SCAN+rVV10": {"on_each_member's_sign": {"agree": 4, "disagree": 0}, "on_each_pair's_order": {"agree": 6, "disagree": 0}, "mean_difference": -0.01, "mean_absolute_difference_as_percent_of_the_mean_size": 2.4, "mean_absolute_difference_in_changes_between_members_as_percent_of_their_mean_size": 38.3}, "CCSD(T) on a cluster against r²SCAN+rVV10": {"on_each_member's_sign": {"agree": 2, "disagree": 0}, "on_each_pair's_order": {"agree": 1, "disagree": 0}, "mean_difference": 0.435, "mean_absolute_difference_as_percent_of_the_mean_size": 22.4, "mean_absolute_difference_in_changes_between_members_as_percent_of_their_mean_size": 27.3}}}, {"quantity": "the largest rise on the whole way from the reactants to the products, any desorption included, in eV", "methods_and_checks": [{"for": ["0, (*Si)₂(*SiH)GeF, bond to *Si (a back bond)", "0, (*Si)₂(*SiH)GeF, bond to *SiH (a dimer bond)"], "about": "Plane-wave PAW DFT on slabs in the DFT code, with no zero-point terms. A learned potential proposed the structures, r²SCAN+rVV10 converged them, and any other method is a single point on those. Where 17 saddles from the same search were set against experiments, mostly for small molecules on silicon and metals, r²SCAN+rVV10's energy from the gas was off by 0.38 eV on average (70% of their mean size), and too low in 16. Against seven measured activation energies of eliminations from silanes, halodisilanes and germanes in the gas, r²SCAN+rVV10 with zero-point terms was off by 0.18 eV on average (8%), and missed our mark on the changes between like reactions (0.28 eV off, or about 100% of their mean size). On those molecules ωB97M-V (7%) and CCSD(T) (5%) met our marks. The highest step of one atom's removal didn't predict the measured activation energies of eight whole etches of Si and SiO₂, and missed our mark. Three of those, all by halogens or their atoms, had a stage for which no path to a stable product was found, and the other five were off by 0.8 eV on average (about 80%). RPBE has no dispersion term, so can put a state that dispersion binds, as it does a large adsorbed molecule, far too high. The methods' agreement is therefore also counted without it."}, {"for": ["1, (*Si)₂GeF₂, bond to *Si (a back bond)", "2, (*Si)GeF₃, bond to *Si (a back bond)"], "about": "Plane-wave PAW DFT on slabs in the DFT code, with no zero-point terms. A learned potential proposed the structures, r²SCAN+rVV10 converged them, and any other method is a single point on those. Where 17 saddles from the same search were set against experiments, mostly for small molecules on silicon and metals, r²SCAN+rVV10's energy from the gas was off by 0.38 eV on average (70% of their mean size), and too low in 16. Against seven measured activation energies of eliminations from silanes, halodisilanes and germanes in the gas, r²SCAN+rVV10 with zero-point terms was off by 0.18 eV on average (8%), and missed our mark on the changes between like reactions (0.28 eV off, or about 100% of their mean size). On those molecules ωB97M-V (7%) and CCSD(T) (5%) met our marks. The highest step of one atom's removal didn't predict the measured activation energies of eight whole etches of Si and SiO₂, and missed our mark. Three of those, all by halogens or their atoms, had a stage for which no path to a stable product was found, and the other five were off by 0.8 eV on average (about 80%). RPBE has no dispersion term, so can put a state that dispersion binds, as it does a large adsorbed molecule, far too high. The methods' agreement is therefore also counted without it. A value “on a cluster” is a hybrid's on the slab, corrected to the named method on a cluster that is cut from it, and so isn't independent of that hybrid's."}], "members": [{"member": "0, (*Si)₂(*SiH)GeF, bond to *Si (a back bond)", "note": "Its own record lists a doubt.", "r²SCAN+rVV10": 1.82, "HSE06-D3(BJ)": 1.98, "rev-vdW-DF2": 1.75, "RPBE": 1.78, "ωB97M-V": 2.07}, {"member": "0, (*Si)₂(*SiH)GeF, bond to *SiH (a dimer bond)", "note": "Its own record lists a doubt.", "r²SCAN+rVV10": 1.64, "HSE06-D3(BJ)": 1.7, "rev-vdW-DF2": 1.53, "RPBE": 1.57, "ωB97M-V": 1.83}, {"member": "1, (*Si)₂GeF₂, bond to *Si (a back bond)", "note": "Its own record lists a doubt.", "r²SCAN+rVV10": 1.89, "CCSD(T) on a cluster": 2.34, "HSE06-D3(BJ)": 2.09, "rev-vdW-DF2": 1.85, "RPBE": 1.9, "ωB97M-V": 2.21}, {"member": "2, (*Si)GeF₃, bond to *Si (a back bond)", "note": "Its own record lists a doubt. Earlier steps left its group in a pit, and the value includes the relief of any strain there.", "r²SCAN+rVV10": 2.0, "CCSD(T) on a cluster": 2.42, "HSE06-D3(BJ)": 2.21, "rev-vdW-DF2": 1.99, "RPBE": 2.06, "ωB97M-V": 2.33}], "agreement": {"margin": 0.03, "all methods but RPBE and CCSD(T) on a cluster": {"on_each_member's_sign": {"agree": 4, "disagree": 0}, "on_each_pair's_order": {"agree": 6, "disagree": 0}}, "all methods": {"on_each_member's_sign": {"agree": 4, "disagree": 0}, "on_each_pair's_order": {"agree": 6, "disagree": 0}}, "HSE06-D3(BJ) against r²SCAN+rVV10": {"on_each_member's_sign": {"agree": 4, "disagree": 0}, "on_each_pair's_order": {"agree": 6, "disagree": 0}, "mean_difference": 0.157, "mean_absolute_difference_as_percent_of_the_mean_size": 8.6, "mean_absolute_difference_in_changes_between_members_as_percent_of_their_mean_size": 42.6}, "rev-vdW-DF2 against r²SCAN+rVV10": {"on_each_member's_sign": {"agree": 4, "disagree": 0}, "on_each_pair's_order": {"agree": 6, "disagree": 0}, "mean_difference": -0.0575, "mean_absolute_difference_as_percent_of_the_mean_size": 3.1, "mean_absolute_difference_in_changes_between_members_as_percent_of_their_mean_size": 28.7}, "ωB97M-V against r²SCAN+rVV10": {"on_each_member's_sign": {"agree": 4, "disagree": 0}, "on_each_pair's_order": {"agree": 6, "disagree": 0}, "mean_difference": 0.273, "mean_absolute_difference_as_percent_of_the_mean_size": 14.8, "mean_absolute_difference_in_changes_between_members_as_percent_of_their_mean_size": 42.6}, "RPBE against r²SCAN+rVV10": {"on_each_member's_sign": {"agree": 4, "disagree": 0}, "on_each_pair's_order": {"agree": 6, "disagree": 0}, "mean_difference": -0.01, "mean_absolute_difference_as_percent_of_the_mean_size": 2.4, "mean_absolute_difference_in_changes_between_members_as_percent_of_their_mean_size": 38.3}, "CCSD(T) on a cluster against r²SCAN+rVV10": {"on_each_member's_sign": {"agree": 2, "disagree": 0}, "on_each_pair's_order": {"agree": 1, "disagree": 0}, "mean_difference": 0.435, "mean_absolute_difference_as_percent_of_the_mean_size": 22.4, "mean_absolute_difference_in_changes_between_members_as_percent_of_their_mean_size": 27.3}}}, {"quantity": "the saddle's energy from the gas, in eV", "methods_and_checks": [{"for": ["0, (*Si)₂(*SiH)GeF, bond to *Si (a back bond)", "0, (*Si)₂(*SiH)GeF, bond to *SiH (a dimer bond)"], "about": "Plane-wave PAW DFT on slabs in the DFT code, with no zero-point terms. A learned potential proposed the structures, r²SCAN+rVV10 converged them, and any other method is a single point on those. Where 17 saddles from the same search were set against experiments, mostly for small molecules on silicon and metals, r²SCAN+rVV10's energy from the gas was off by 0.38 eV on average (70% of their mean size), and too low in 16. Against seven measured activation energies of eliminations from silanes, halodisilanes and germanes in the gas, r²SCAN+rVV10 with zero-point terms was off by 0.18 eV on average (8%), and missed our mark on the changes between like reactions (0.28 eV off, or about 100% of their mean size). On those molecules ωB97M-V (7%) and CCSD(T) (5%) met our marks. The highest step of one atom's removal didn't predict the measured activation energies of eight whole etches of Si and SiO₂, and missed our mark. Three of those, all by halogens or their atoms, had a stage for which no path to a stable product was found, and the other five were off by 0.8 eV on average (about 80%). RPBE has no dispersion term, so can put a state that dispersion binds, as it does a large adsorbed molecule, far too high. The methods' agreement is therefore also counted without it."}, {"for": ["1, (*Si)₂GeF₂, bond to *Si (a back bond)", "2, (*Si)GeF₃, bond to *Si (a back bond)"], "about": "Plane-wave PAW DFT on slabs in the DFT code, with no zero-point terms. A learned potential proposed the structures, r²SCAN+rVV10 converged them, and any other method is a single point on those. Where 17 saddles from the same search were set against experiments, mostly for small molecules on silicon and metals, r²SCAN+rVV10's energy from the gas was off by 0.38 eV on average (70% of their mean size), and too low in 16. Against seven measured activation energies of eliminations from silanes, halodisilanes and germanes in the gas, r²SCAN+rVV10 with zero-point terms was off by 0.18 eV on average (8%), and missed our mark on the changes between like reactions (0.28 eV off, or about 100% of their mean size). On those molecules ωB97M-V (7%) and CCSD(T) (5%) met our marks. The highest step of one atom's removal didn't predict the measured activation energies of eight whole etches of Si and SiO₂, and missed our mark. Three of those, all by halogens or their atoms, had a stage for which no path to a stable product was found, and the other five were off by 0.8 eV on average (about 80%). RPBE has no dispersion term, so can put a state that dispersion binds, as it does a large adsorbed molecule, far too high. The methods' agreement is therefore also counted without it. A value “on a cluster” is a hybrid's on the slab, corrected to the named method on a cluster that is cut from it, and so isn't independent of that hybrid's."}], "members": [{"member": "0, (*Si)₂(*SiH)GeF, bond to *Si (a back bond)", "note": "Its own record lists a doubt.", "r²SCAN+rVV10": 1.26, "HSE06-D3(BJ)": 1.49, "rev-vdW-DF2": 1.24, "RPBE": 1.59, "ωB97M-V": 1.52}, {"member": "0, (*Si)₂(*SiH)GeF, bond to *SiH (a dimer bond)", "note": "Its own record lists a doubt.", "r²SCAN+rVV10": 1.08, "HSE06-D3(BJ)": 1.22, "rev-vdW-DF2": 1.02, "RPBE": 1.37, "ωB97M-V": 1.28}, {"member": "1, (*Si)₂GeF₂, bond to *Si (a back bond)", "note": "Its own record lists a doubt.", "r²SCAN+rVV10": 1.43, "CCSD(T) on a cluster": 1.93, "HSE06-D3(BJ)": 1.7, "rev-vdW-DF2": 1.45, "RPBE": 1.78, "ωB97M-V": 1.78}, {"member": "2, (*Si)GeF₃, bond to *Si (a back bond)", "note": "Its own record lists a doubt. Earlier steps left its group in a pit, and the value includes the relief of any strain there.", "r²SCAN+rVV10": 1.58, "CCSD(T) on a cluster": 2.07, "HSE06-D3(BJ)": 1.87, "rev-vdW-DF2": 1.63, "RPBE": 1.97, "ωB97M-V": 1.94}], "agreement": {"margin": 0.03, "all methods but RPBE and CCSD(T) on a cluster": {"on_each_member's_sign": {"agree": 4, "disagree": 0}, "on_each_pair's_order": {"agree": 6, "disagree": 0}}, "all methods": {"on_each_member's_sign": {"agree": 4, "disagree": 0}, "on_each_pair's_order": {"agree": 6, "disagree": 0}}, "HSE06-D3(BJ) against r²SCAN+rVV10": {"on_each_member's_sign": {"agree": 4, "disagree": 0}, "on_each_pair's_order": {"agree": 6, "disagree": 0}, "mean_difference": 0.232, "mean_absolute_difference_as_percent_of_the_mean_size": 17.4, "mean_absolute_difference_in_changes_between_members_as_percent_of_their_mean_size": 29.3}, "rev-vdW-DF2 against r²SCAN+rVV10": {"on_each_member's_sign": {"agree": 4, "disagree": 0}, "on_each_pair's_order": {"agree": 6, "disagree": 0}, "mean_difference": -0.0025, "mean_absolute_difference_as_percent_of_the_mean_size": 2.8, "mean_absolute_difference_in_changes_between_members_as_percent_of_their_mean_size": 22.2}, "ωB97M-V against r²SCAN+rVV10": {"on_each_member's_sign": {"agree": 4, "disagree": 0}, "on_each_pair's_order": {"agree": 6, "disagree": 0}, "mean_difference": 0.292, "mean_absolute_difference_as_percent_of_the_mean_size": 21.9, "mean_absolute_difference_in_changes_between_members_as_percent_of_their_mean_size": 34.1}, "RPBE against r²SCAN+rVV10": {"on_each_member's_sign": {"agree": 4, "disagree": 0}, "on_each_pair's_order": {"agree": 6, "disagree": 0}, "mean_difference": 0.34, "mean_absolute_difference_as_percent_of_the_mean_size": 25.4, "mean_absolute_difference_in_changes_between_members_as_percent_of_their_mean_size": 19.2}, "CCSD(T) on a cluster against r²SCAN+rVV10": {"on_each_member's_sign": {"agree": 2, "disagree": 0}, "on_each_pair's_order": {"agree": 1, "disagree": 0}, "mean_difference": 0.495, "mean_absolute_difference_as_percent_of_the_mean_size": 32.9, "mean_absolute_difference_in_changes_between_members_as_percent_of_their_mean_size": 6.7}}}, {"quantity": "the adsorption energy, in eV", "methods_and_checks": [{"for": ["0, (*Si)₂(*SiH)GeF, bond to *Si (a back bond)", "0, (*Si)₂(*SiH)GeF, bond to *SiH (a dimer bond)"], "about": "Plane-wave PAW DFT on slabs in the DFT code, with no zero-point terms. A learned potential proposed the structures, r²SCAN+rVV10 converged them, and any other method is a single point on those. Where 17 saddles from the same search were set against experiments, mostly for small molecules on silicon and metals, r²SCAN+rVV10's energy from the gas was off by 0.38 eV on average (70% of their mean size), and too low in 16. Against seven measured activation energies of eliminations from silanes, halodisilanes and germanes in the gas, r²SCAN+rVV10 with zero-point terms was off by 0.18 eV on average (8%), and missed our mark on the changes between like reactions (0.28 eV off, or about 100% of their mean size). On those molecules ωB97M-V (7%) and CCSD(T) (5%) met our marks. The highest step of one atom's removal didn't predict the measured activation energies of eight whole etches of Si and SiO₂, and missed our mark. Three of those, all by halogens or their atoms, had a stage for which no path to a stable product was found, and the other five were off by 0.8 eV on average (about 80%). RPBE has no dispersion term, so can put a state that dispersion binds, as it does a large adsorbed molecule, far too high. The methods' agreement is therefore also counted without it."}, {"for": ["1, (*Si)₂GeF₂, bond to *Si (a back bond)", "2, (*Si)GeF₃, bond to *Si (a back bond)"], "about": "Plane-wave PAW DFT on slabs in the DFT code, with no zero-point terms. A learned potential proposed the structures, r²SCAN+rVV10 converged them, and any other method is a single point on those. Where 17 saddles from the same search were set against experiments, mostly for small molecules on silicon and metals, r²SCAN+rVV10's energy from the gas was off by 0.38 eV on average (70% of their mean size), and too low in 16. Against seven measured activation energies of eliminations from silanes, halodisilanes and germanes in the gas, r²SCAN+rVV10 with zero-point terms was off by 0.18 eV on average (8%), and missed our mark on the changes between like reactions (0.28 eV off, or about 100% of their mean size). On those molecules ωB97M-V (7%) and CCSD(T) (5%) met our marks. The highest step of one atom's removal didn't predict the measured activation energies of eight whole etches of Si and SiO₂, and missed our mark. Three of those, all by halogens or their atoms, had a stage for which no path to a stable product was found, and the other five were off by 0.8 eV on average (about 80%). RPBE has no dispersion term, so can put a state that dispersion binds, as it does a large adsorbed molecule, far too high. The methods' agreement is therefore also counted without it. A value “on a cluster” is a hybrid's on the slab, corrected to the named method on a cluster that is cut from it, and so isn't independent of that hybrid's."}], "members": [{"member": "0, (*Si)₂(*SiH)GeF, bond to *Si (a back bond)", "note": "Its own record lists a doubt.", "r²SCAN+rVV10": -0.56, "HSE06-D3(BJ)": -0.49, "rev-vdW-DF2": -0.51, "RPBE": -0.19, "ωB97M-V": -0.55}, {"member": "0, (*Si)₂(*SiH)GeF, bond to *SiH (a dimer bond)", "note": "Its own record lists a doubt.", "r²SCAN+rVV10": -0.56, "HSE06-D3(BJ)": -0.49, "rev-vdW-DF2": -0.51, "RPBE": -0.2, "ωB97M-V": -0.55}, {"member": "1, (*Si)₂GeF₂, bond to *Si (a back bond)", "note": "Its own record lists a doubt.", "r²SCAN+rVV10": -0.47, "CCSD(T) on a cluster": -0.41, "HSE06-D3(BJ)": -0.39, "rev-vdW-DF2": -0.4, "RPBE": -0.13, "ωB97M-V": -0.43}, {"member": "2, (*Si)GeF₃, bond to *Si (a back bond)", "note": "Its own record lists a doubt. Earlier steps left its group in a pit, and the value includes the relief of any strain there.", "r²SCAN+rVV10": -0.42, "CCSD(T) on a cluster": -0.35, "HSE06-D3(BJ)": -0.34, "rev-vdW-DF2": -0.36, "RPBE": -0.09, "ωB97M-V": -0.38}], "agreement": {"margin": 0.03, "all methods but RPBE and CCSD(T) on a cluster": {"on_each_member's_sign": {"agree": 4, "disagree": 0}, "on_each_pair's_order": {"agree": 5, "disagree": 0, "too_close_to_tell": 1}}, "all methods": {"on_each_member's_sign": {"agree": 4, "disagree": 0}, "on_each_pair's_order": {"agree": 5, "disagree": 0, "too_close_to_tell": 1}}, "HSE06-D3(BJ) against r²SCAN+rVV10": {"on_each_member's_sign": {"agree": 4, "disagree": 0}, "on_each_pair's_order": {"agree": 5, "disagree": 0, "too_close_to_tell": 1}, "mean_difference": 0.075, "mean_absolute_difference_as_percent_of_the_mean_size": 14.9, "mean_absolute_difference_in_changes_between_members_as_percent_of_their_mean_size": 7.8}, "rev-vdW-DF2 against r²SCAN+rVV10": {"on_each_member's_sign": {"agree": 4, "disagree": 0}, "on_each_pair's_order": {"agree": 5, "disagree": 0, "too_close_to_tell": 1}, "mean_difference": 0.0575, "mean_absolute_difference_as_percent_of_the_mean_size": 11.4, "mean_absolute_difference_in_changes_between_members_as_percent_of_their_mean_size": 13.7}, "ωB97M-V against r²SCAN+rVV10": {"on_each_member's_sign": {"agree": 4, "disagree": 0}, "on_each_pair's_order": {"agree": 5, "disagree": 0, "too_close_to_tell": 1}, "mean_difference": 0.025, "mean_absolute_difference_as_percent_of_the_mean_size": 5.0, "mean_absolute_difference_in_changes_between_members_as_percent_of_their_mean_size": 23.5}, "RPBE against r²SCAN+rVV10": {"on_each_member's_sign": {"agree": 4, "disagree": 0}, "on_each_pair's_order": {"agree": 5, "disagree": 0, "too_close_to_tell": 1}, "mean_difference": 0.35, "mean_absolute_difference_as_percent_of_the_mean_size": 69.7, "mean_absolute_difference_in_changes_between_members_as_percent_of_their_mean_size": 27.5}, "CCSD(T) on a cluster against r²SCAN+rVV10": {"on_each_member's_sign": {"agree": 2, "disagree": 0}, "on_each_pair's_order": {"agree": 1, "disagree": 0}, "mean_difference": 0.065, "mean_absolute_difference_as_percent_of_the_mean_size": 14.6, "mean_absolute_difference_in_changes_between_members_as_percent_of_their_mean_size": 20.0}}}, {"quantity": "the reaction energy, in eV", "methods_and_checks": [{"for": ["0, (*Si)₂(*SiH)GeF, bond to *Si (a back bond)", "0, (*Si)₂(*SiH)GeF, bond to *SiH (a dimer bond)"], "about": "Plane-wave PAW DFT on slabs in the DFT code, with no zero-point terms. A learned potential proposed the structures, r²SCAN+rVV10 converged them, and any other method is a single point on those. Where 17 saddles from the same search were set against experiments, mostly for small molecules on silicon and metals, r²SCAN+rVV10's energy from the gas was off by 0.38 eV on average (70% of their mean size), and too low in 16. Against seven measured activation energies of eliminations from silanes, halodisilanes and germanes in the gas, r²SCAN+rVV10 with zero-point terms was off by 0.18 eV on average (8%), and missed our mark on the changes between like reactions (0.28 eV off, or about 100% of their mean size). On those molecules ωB97M-V (7%) and CCSD(T) (5%) met our marks. The highest step of one atom's removal didn't predict the measured activation energies of eight whole etches of Si and SiO₂, and missed our mark. Three of those, all by halogens or their atoms, had a stage for which no path to a stable product was found, and the other five were off by 0.8 eV on average (about 80%). RPBE has no dispersion term, so can put a state that dispersion binds, as it does a large adsorbed molecule, far too high. The methods' agreement is therefore also counted without it."}, {"for": ["1, (*Si)₂GeF₂, bond to *Si (a back bond)", "2, (*Si)GeF₃, bond to *Si (a back bond)"], "about": "Plane-wave PAW DFT on slabs in the DFT code, with no zero-point terms. A learned potential proposed the structures, r²SCAN+rVV10 converged them, and any other method is a single point on those. Where 17 saddles from the same search were set against experiments, mostly for small molecules on silicon and metals, r²SCAN+rVV10's energy from the gas was off by 0.38 eV on average (70% of their mean size), and too low in 16. Against seven measured activation energies of eliminations from silanes, halodisilanes and germanes in the gas, r²SCAN+rVV10 with zero-point terms was off by 0.18 eV on average (8%), and missed our mark on the changes between like reactions (0.28 eV off, or about 100% of their mean size). On those molecules ωB97M-V (7%) and CCSD(T) (5%) met our marks. The highest step of one atom's removal didn't predict the measured activation energies of eight whole etches of Si and SiO₂, and missed our mark. Three of those, all by halogens or their atoms, had a stage for which no path to a stable product was found, and the other five were off by 0.8 eV on average (about 80%). RPBE has no dispersion term, so can put a state that dispersion binds, as it does a large adsorbed molecule, far too high. The methods' agreement is therefore also counted without it. A value “on a cluster” is a hybrid's on the slab, corrected to the named method on a cluster that is cut from it, and so isn't independent of that hybrid's."}], "members": [{"member": "0, (*Si)₂(*SiH)GeF, bond to *Si (a back bond)", "note": "Its own record lists a doubt.", "r²SCAN+rVV10": -0.15, "HSE06-D3(BJ)": 0.08, "rev-vdW-DF2": -0.06, "RPBE": 0.29, "ωB97M-V": -0.12}, {"member": "0, (*Si)₂(*SiH)GeF, bond to *SiH (a dimer bond)", "note": "Its own record lists a doubt.", "r²SCAN+rVV10": -0.77, "HSE06-D3(BJ)": -0.57, "rev-vdW-DF2": -0.64, "RPBE": -0.23, "ωB97M-V": -0.8}, {"member": "1, (*Si)₂GeF₂, bond to *Si (a back bond)", "note": "Its own record lists a doubt.", "r²SCAN+rVV10": -0.34, "CCSD(T) on a cluster": -0.27, "HSE06-D3(BJ)": -0.12, "rev-vdW-DF2": -0.21, "RPBE": 0.1, "ωB97M-V": -0.34}, {"member": "2, (*Si)GeF₃, bond to *Si (a back bond)", "note": "Its own record lists a doubt. Earlier steps left its group in a pit, and the value includes the relief of any strain there.", "r²SCAN+rVV10": 0.25, "CCSD(T) on a cluster": 0.19, "HSE06-D3(BJ)": 0.39, "rev-vdW-DF2": 0.36, "RPBE": -0.22, "ωB97M-V": 0.28}], "agreement": {"margin": 0.03, "all methods but RPBE and CCSD(T) on a cluster": {"on_each_member's_sign": {"agree": 3, "disagree": 1}, "on_each_pair's_order": {"agree": 6, "disagree": 0}}, "all methods": {"on_each_member's_sign": {"agree": 1, "disagree": 3}, "on_each_pair's_order": {"agree": 3, "disagree": 2, "too_close_to_tell": 1}}, "HSE06-D3(BJ) against r²SCAN+rVV10": {"on_each_member's_sign": {"agree": 3, "disagree": 1}, "on_each_pair's_order": {"agree": 6, "disagree": 0}, "mean_difference": 0.198, "mean_absolute_difference_as_percent_of_the_mean_size": 52.3, "mean_absolute_difference_in_changes_between_members_as_percent_of_their_mean_size": 8.9}, "rev-vdW-DF2 against r²SCAN+rVV10": {"on_each_member's_sign": {"agree": 4, "disagree": 0}, "on_each_pair's_order": {"agree": 6, "disagree": 0}, "mean_difference": 0.115, "mean_absolute_difference_as_percent_of_the_mean_size": 30.5, "mean_absolute_difference_in_changes_between_members_as_percent_of_their_mean_size": 4.3}, "ωB97M-V against r²SCAN+rVV10": {"on_each_member's_sign": {"agree": 4, "disagree": 0}, "on_each_pair's_order": {"agree": 6, "disagree": 0}, "mean_difference": 0.0075, "mean_absolute_difference_as_percent_of_the_mean_size": 6.0, "mean_absolute_difference_in_changes_between_members_as_percent_of_their_mean_size": 6.5}, "RPBE against r²SCAN+rVV10": {"on_each_member's_sign": {"agree": 1, "disagree": 3}, "on_each_pair's_order": {"agree": 3, "disagree": 2, "too_close_to_tell": 1}, "mean_difference": 0.238, "mean_absolute_difference_as_percent_of_the_mean_size": 125.2, "mean_absolute_difference_in_changes_between_members_as_percent_of_their_mean_size": 93.2}, "CCSD(T) on a cluster against r²SCAN+rVV10": {"on_each_member's_sign": {"agree": 2, "disagree": 0}, "on_each_pair's_order": {"agree": 1, "disagree": 0}, "mean_difference": 0.005, "mean_absolute_difference_as_percent_of_the_mean_size": 22.0, "mean_absolute_difference_in_changes_between_members_as_percent_of_their_mean_size": 22.0}}}]}